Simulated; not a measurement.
{"property": "capture of carriers at a defect's level", "host": "α-Al₂O₃", "formula": "Al2O3", "space_group": "R-3c", "defect": "W on a site of Al", "symbol": "W_Al", "level": "(0/-1)", "series": ["Capture at the levels of W_Al in α-Al₂O₃", "Capture at the (0/-1) level of W_Al in α-Al₂O₃, alone and with a neighbouring defect", "Capture at the (0/-1) level of defects on a site of Al in α-Al₂O₃", "Capture at the (0/-1) level of W on a cation's site, in several hosts"], "method": "Every value is calculated by DFT, and not measured, in our plane-wave PAW DFT code. Each is under its method's name: the screened hybrid HSE06; DD-r²SCAN, which is r²SCAN with a share of 1/ε∞ = 0.322 of unscreened exact exchange; the middle-range hybrid HISS; or plain r²SCAN, whose gap is too narrow. The cell has 190 sites, on r²SCAN's lattice, with one mean-value k-point and smooth cutoffs centred on 510 eV (HSE06 and HISS) and 540 eV (DD-r²SCAN and r²SCAN). Each charge's start came from a search of many sites, shapes and spins in r²SCAN and HSE06. HSE06 relaxed those starts. To find two states that a downhill path joins, one charge's structure is then given the other charge and relaxed. Each method relaxed both states at those spins, and followed each along the line through the minima, with closed shells kept unpolarised. Lower electronic states were searched for at both minima's structures, and not at the other points. The points take a looser SCF tolerance than the default, which moved a test's energy by under 0.2 meV. Where the carrier leaves its orbital on the defect, the difference of the two curves is extended as a straight line. Levels have Kumagai and Oba's correction (Phys. Rev. B 89, 195205), and count from that method's own band edges. The ions beyond the cell are added, as a second vibration that a point charge displaces, to the relaxation energies, Huang–Rhys factors, light, barriers and cross-sections. Cross-sections follow Alkauskas, Yan and Van de Walle (Phys. Rev. B 90, 075202), on each method's anharmonic curves. All take HSE06's electron–phonon coupling with the bands within 26 meV of the edge, uncorrected for the cell's charge, and a point charge's Sommerfeld factor at HSE06's harmonic mean mass. That analysis is by our own code. There is no spin–orbit coupling, dispersion term, vibrational entropy or narrowing of the gap by vibrations.", "lab_check": {"result": "This kind missed most of the marks that were set before it was compared with measurements. Only its levels passed. The figures are HSE06's, mostly for Si, Ge and GaN, and no gate oxide or silicon nitride was checked.", "levels": "Passed in HSE06 and DD-r²SCAN, and missed in the other two. 55 of 57 were found, and missed by 0.13 eV on average (10% of the gap), and by up to 0.67. DD-r²SCAN's missed by 0.13, HISS's by 0.18 and r²SCAN's by 0.28. Differences within a host missed by 0.14 eV, which is 90% of their mean size, though those over 0.2 eV had the right sign in 93% of pairs. The only three in oxides (Ga₂O₃ and ZnO) were all about 0.4 eV too shallow (34 to 71% of their depth). HSE06's gaps of GaN and AlN are 8% too narrow, and the other hybrids' 5 to 16% too wide. Oxides' gaps may be further off.", "relaxation_energies": "Missed. 20 were too large by 0.17 eV on average (53% of the measured mean), as an offset and not a factor, and the other hybrids' were larger still. In GaN about 0.07 eV of that comes from how the measured ones are defined. Changes within a host were good to 28%, and those over 0.1 eV had the right sign in 96% of pairs. Ten phonon energies were 37% too low, largely as they leave out the ions beyond the cell.", "light": "Missed. All 16 energies were too low, by 0.45 eV on average (17%; DD-r²SCAN's missed by 12% and HISS's by 11%) and by up to 1.3 in ZnO, though changes over 0.2 eV within a host all had the right sign. Ten widths in GaN were within 11% on average, but their order was unreliable.", "cross_sections": "Missed badly. 30 of 44 got a value. The 16 that release under three times their relaxation energy were off by a median factor of 10, and by up to 10⁵. The other 14 were off by a median factor of about 6,000, and by up to 10¹⁰ or more, nearly all too low, as were all 7 at attractive centres.", "barriers": "Missed. The cross-sections' own had a value for only 11, which missed by 0.02 eV on average, or as much as their size. Of the 16 classical barriers on the curves, 8 were under 0.1 eV, and the rest were 0.12 to 2.3 eV. So a high barrier or a small cross-section here doesn't show that the real capture is slow."}, "known_error": "A random sample, of 69 levels of 25 defects, was repeated in HSE06 in a cell about twice as large, at one k-point. In gaps over 2 eV the levels moved by 0.3% of the gap on average, the relaxation energies by 1.5% of their mean and the barriers by 5% of theirs. In narrower gaps those were 1.3%, 7% and 27%, the last mostly in a few cases. Cross-sections typically moved under twofold, but at worst by over 10⁵ (in Ge). By the later, fuller set of those repeats, about one in nine distances between the minima, and one in seven Huang–Rhys factors, moved by 10% or more. Searching 26 crossings in all coordinates changed their barriers by about 20% of their mean, and lowered 5 by over 0.1 eV. In a small cell, VASP's HSE06 repeated 172 sums of the two relaxation energies to 0.3% of their mean in the wider gaps, and to 0.5% in the narrower. In one more it ended in another electronic state, and was 55% higher. A barrier that rests on an extended curve is rough. Searching 47 defects again, with three times the random moves, found a state that was over 0.1 eV lower at 5 of their 154 stable charges (3%), all in oxides.", "definitions": "Q is the mass-weighted distance along the straight line from the higher charge's minimum (x = 0) to the lower's (x = 1). A charge's relaxation energy is its energy at the other's structure above its own minimum. Its phonon energy is from the cell's curvature along Q about that minimum, and its Huang–Rhys factor counts the phonons in its relaxation. A barrier on the curves is the least classical energy at which the two states meet, with the carrier at its band's edge. Tunnelling or a crossing off the line can make a real activation energy far lower, and a repulsive centre's field adds to it. Marcus's is (released − λ)²/4λ, for the mean relaxation energy λ, where the two are within twofold. A capture is inverted if it releases more than the final charge's relaxation energy. Light's energies are vertical ones, between the level and that band's edge. They're given where they lie in the gap and both charges keep the carrier on the defect, and don't show that it glows. A width is at half height, for a Gaussian. It takes one vibration along the line for all those in the cell, and so is narrower than they would give wherever soft and stiff ones both take part. A cross-section is for direct capture by many phonons alone, into one final structure, and is the coefficient over √(3kT/m), with the density-of-states mass. It leaves out capture through excited or hydrogen-like states, other vibrations, Auger capture and light, so a real one can be far larger. The carrier is taken to be in its band, though many oxides trap holes by themselves. A host's atom between the sites, with an empty site beside it, has sometimes just swung aside by about 1 Å, with its bonds whole. A small v is a vacancy.", "notes_with_values_in_HSE06_unless_they_name_another_method": ["Some of these results are doubtful; see the notes after them."], "band_gap_eV": {"HSE06": 8.11, "DD-r²SCAN": 10.15, "HISS": 9.45, "r²SCAN": 7.15}, "level_above_valence_band_eV": {"HSE06": 7.15, "DD-r²SCAN": 8.35, "HISS": 7.91, "r²SCAN": 6.36}, "distance_between_the_minima_u½Å": {"HSE06": 2.27, "DD-r²SCAN": 2.03, "HISS": 1.94, "r²SCAN": 2.58}, "longest_move_of_an_atom_Å": {"HSE06": 0.15, "DD-r²SCAN": 0.13, "HISS": 0.13, "r²SCAN": 0.17}, "part_of_each_relaxation_energy_from_ions_beyond_the_cell_eV": 0.39, "states": [{"charge": 0, "net_spin_μB": 3, "structure_in_HSE06": "One W lies on a 6-fold site of Al, with 6 O at 2.04 to 2.08 Å.", "relaxation_energy_eV": {"HSE06": 1.46, "DD-r²SCAN": 1.45, "HISS": 1.42, "r²SCAN": 1.51}, "phonon_energy_meV": {"HSE06": 42, "DD-r²SCAN": 47, "HISS": 48, "r²SCAN": 39}, "Huang_Rhys_factor": {"HSE06": 29.0, "DD-r²SCAN": 26.0, "HISS": 25.0, "r²SCAN": 32.0}}, {"charge": -1, "net_spin_μB": 2, "structure_in_HSE06": "One W lies on a 6-fold site of Al, with 6 O at 2.11 to 2.12 Å and 1 Al at 2.49 Å.", "relaxation_energy_eV": {"HSE06": 1.19, "DD-r²SCAN": 1.24, "HISS": 1.23, "r²SCAN": 1.19}, "phonon_energy_meV": {"HSE06": 39, "DD-r²SCAN": 43, "HISS": 45, "r²SCAN": 36}, "Huang_Rhys_factor": {"HSE06": 24.0, "DD-r²SCAN": 23.0, "HISS": 22.0, "r²SCAN": 26.0}}], "electron_capture": {"reaction": "W_Al(0) + e⁻ → W_Al(-1)", "centre": "neutral", "energy_released_eV": {"HSE06": 0.97, "DD-r²SCAN": 1.8, "HISS": 1.53, "r²SCAN": 0.79}, "barrier_on_the_curves_eV": {"HSE06": 0.01, "DD-r²SCAN": 0.08, "HISS": 0.02, "r²SCAN": 0.05}, "Marcus's_barrier_eV": {"HSE06": 0.02, "DD-r²SCAN": 0.04, "HISS": 0.01, "r²SCAN": 0.06}, "emitted_light_eV": {"DD-r²SCAN": 0.56, "HISS": 0.31}, "absorbed_light_that_frees_the_carrier_eV": {"HSE06": 2.42, "DD-r²SCAN": 3.25, "HISS": 2.95, "r²SCAN": 2.3}, "doubts_on_the_cross_section": "The coupling along the line is very weak, as it is where symmetry forbids it, so other vibrations, or a band just past the edge, may carry the capture.", "direct_multiphonon_cross_section_at_300_K_cm²": {"HSE06": 2.7e-17, "DD-r²SCAN": 6.4e-18, "HISS": 1.8e-17, "r²SCAN": 1.5e-17}, "its_range_among_the_hybrids_in_decades": 0.6, "in_HSE06": {"coupling_eV_per_u½Å": 0.0026, "coupling_taken_at": "W_Al(-1)", "Sommerfeld_factor_at_300_K": 1.0, "coefficient_at_300_K_cm³_per_s": 5.1e-10, "cross_section_cm²": {"150 K": 4.1e-17, "450 K": 2.1e-17}, "its_activation_energy_near_300_K_eV": -0.02}}, "hole_capture": {"reaction": "W_Al(-1) + h⁺ → W_Al(0)", "centre": "attractive", "energy_released_eV": {"HSE06": 7.15, "DD-r²SCAN": 8.35, "HISS": 7.91, "r²SCAN": 6.36}, "barrier_on_the_curves_eV": {"HSE06": "over 2.5", "DD-r²SCAN": "over 2.5", "HISS": "over 2.5", "r²SCAN": "over 2.5"}, "Marcus's_barrier_eV": {"HSE06": "over 2.5", "DD-r²SCAN": "over 2.5", "HISS": "over 2.5", "r²SCAN": "over 2.5"}, "emitted_light_eV": {"HSE06": 5.69, "DD-r²SCAN": 6.9, "HISS": 6.49, "r²SCAN": 4.85}, "its_width_at_0_K_eV": {"HSE06": 0.7, "DD-r²SCAN": 0.72, "HISS": 0.72, "r²SCAN": 0.69}, "absorbed_light_that_frees_the_carrier_eV": {"DD-r²SCAN": 9.59, "HISS": 9.14}, "doubts_on_the_cross_section": "In HSE06 the capture releases over three times its relaxation energy, where one vibration gives far too little, and other routes usually take over. An attractive centre often captures much faster through its hydrogen-like states.", "direct_multiphonon_cross_section_at_300_K_cm²": {"HSE06": "under 1e-24", "DD-r²SCAN": "under 1e-24", "HISS": "under 1e-24", "r²SCAN": "under 1e-24"}, "in_HSE06": {"coupling_eV_per_u½Å": 0.054, "coupling_taken_at": "W_Al(0)", "Sommerfeld_factor_at_300_K": 15.0}}, "agreement_between_methods": {"the_level_lies": {"in the gap's upper half": "HSE06, DD-r²SCAN, HISS and r²SCAN"}, "the_lower_barrier_on_the_curves_is": {"the electron's": "HSE06, DD-r²SCAN, HISS and r²SCAN"}, "the_electron's_capture_is": {"not inverted": "HSE06 and r²SCAN", "inverted": "DD-r²SCAN and HISS"}, "the_hole's_capture_is": {"inverted": "HSE06, DD-r²SCAN, HISS and r²SCAN"}, "range_of_λ_among_the_hybrids_as_percent_of_its_mean": 2}, "atoms_in_HSE06": {"orbital_that_takes_the_carrier": "By Löwdin's projections at x = 0.5 and one k-point, which can make like atoms differ, it has 82% on W1 (mostly d), and 0% on the half of the atoms that is furthest from the defect.", "bonds_and_near_distances_that_change_most_Å_from_0_to_-1": ["Al2–O4 1.877 → 1.808", "O6–Al3 1.877 → 1.808", "O2–W1 2.041 → 2.110", "Al1–O5 1.877 → 1.808", "O1–W1 2.041 → 2.110", "O3–W1 2.041 → 2.110"], "columns": "atom | place at x = 0, in Å from the defect's middle | move to x = 1, in Å | moments at x = 0 and 1, in μB | Bader charges likewise", "nearest_atoms": ["W1 | 0.00 0.00 0.00 | 0.00 0.00 -0.13 | 2.23 1.51 | 1.98 1.37", "O1 | -0.81 1.64 0.90 | 0.00 0.02 -0.01 | 0.09 0.05 | -1.63 -1.66", "O2 | 1.83 -0.12 0.90 | 0.02 -0.01 -0.01 | 0.09 0.05 | -1.63 -1.66", "O3 | -1.02 -1.52 0.90 | -0.02 -0.01 -0.01 | 0.09 0.05 | -1.63 -1.66", "O4 | 0.80 -1.32 -1.40 | 0.08 -0.13 -0.01 | 0.07 0.04 | -1.63 -1.65", "O5 | 0.74 1.35 -1.40 | 0.07 0.13 -0.01 | 0.07 0.04 | -1.63 -1.65", "O6 | -1.54 -0.03 -1.40 | -0.15 -0.01 -0.01 | 0.07 0.04 | -1.63 -1.65", "Al1 | -0.01 2.80 -0.47 | 0.01 -0.01 0.01 | 0.03 0.02 | 2.59 2.59", "Al2 | 2.43 -1.40 -0.47 | -0.01 0.00 0.01 | 0.03 0.02 | 2.59 2.59", "Al3 | -2.42 -1.41 -0.47 | 0.00 0.01 0.01 | 0.03 0.02 | 2.59 2.59"]}, "curves_in_HSE06": {"columns": "x | Q in u½Å | the cell's energy in eV above its own minimum, of W_Al(0) | of W_Al(-1). Brackets mark a point that the curve leaves out, as one charge's electrons are changing their state there or before it, and a dash one that wasn't obtained.", "points": ["-1.47 | -3.33 | 2.612 | –", "-1.09 | -2.48 | 1.410 | –", "-0.73 | -1.65 | 0.609 | –", "-0.36 | -0.82 | 0.146 | (1.296)", "0.00 | 0.00 | 0.000 | 0.799", "0.25 | 0.57 | 0.068 | 0.463", "0.50 | 1.14 | 0.269 | 0.214", "0.75 | 1.70 | 0.599 | 0.056", "1.00 | 2.27 | 1.060 | 0.000", "1.40 | 3.19 | 2.083 | 0.161", "1.76 | 4.01 | 3.324 | 0.623", "2.12 | 4.82 | 4.863 | 1.420", "2.48 | 5.64 | 6.762 | 2.620"]}, "host_crystal": {"primitive_cell_Å": ["-4.7596 0.0000 0.0000", "2.3798 -4.1219 0.0000", "-2.3798 1.3740 4.3321"], "supercell_matrix": [[-2, -3, -1], [0, 2, -1], [3, 0, -1]], "nearest_image_Å": 12.7, "means_over_directions_in_r²SCAN": {"optical_permittivity": 3.1, "static_permittivity": 10.1, "mean_longitudinal_optical_phonon_meV": 108}, "masses_of_one_band_and_valley_in_HSE06": {"electron": {"density_of_states": 0.38, "harmonic_mean": 0.38}, "hole": {"density_of_states": 2.1, "harmonic_mean": 0.9}}}, "notes_on_the_results": {"notes_with_values_in_HSE06_unless_they_name_another_method": ["At the other charge's structure W_Al(-1) has a lower electronic state than the one whose values are given: by 0.05 eV in HSE06 (net spin 2 μB) and 0.06 eV in HISS (net spin 2 μB)."]}, "run_times": ["HSE06 relaxation and search for lower electronic states in our DFT code, 3 runs (190 atoms): 20 to 22 s each on one H100.", "HSE06 in our DFT code: both charges' relaxations, the points of both curves, and the searches for lower electronic states (190 atoms): 219 s on one H100.", "HSE06 relaxation of the perfect supercell, and band edges in the primitive cell, in our DFT code (190 atoms): 22 s on one H200.", "HSE06 electron–phonon couplings with the band edges in our DFT code (190 atoms): 143 s on one H100.", "DD-r²SCAN in our DFT code: both charges' relaxations, the points of both curves, and the searches for lower electronic states (190 atoms): 347 s on one H100.", "DD-r²SCAN relaxation of the perfect supercell, and band edges in the primitive cell, in our DFT code (190 atoms): 14 s on one H200.", "HISS in our DFT code: both charges' relaxations, the points of both curves, and the searches for lower electronic states (190 atoms): 286 s on one H100.", "HISS relaxation of the perfect supercell, and band edges in the primitive cell, in our DFT code (190 atoms): 28 s on one H200.", "r²SCAN in our DFT code: both charges' relaxations, the points of both curves, and the searches for lower electronic states (190 atoms): 1,159 s on 32 vCPUs (AMD EPYC 9755).", "r²SCAN relaxation of the perfect supercell, and band edges in the primitive cell, in our DFT code (190 atoms): 12 s on 32 vCPUs (AMD EPYC)."]}